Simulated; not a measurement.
{"fragment": "SiH3CH3", "formula": "SiCH6", "covered_by": "Cl*, 6 in the cell, or 5.7 a nm²", "face": "δ-Ni₂Si(100)", "about": "Part of a network of reactions for the thermal atomic layer deposition of Ni2Si on itself. The slab was cut from the crystal at rev-vdW-DF2's lattice (a = 5.016, b = 3.715, c = 7.040 Å), and is 6.9 Å thick, with its lowest 44% of atoms held and Ni outermost. In rev-vdW-DF2 it had the lowest surface energy, by only 1 to 3%, of 57 endings of 9 low-index faces that aren't polar, each in its smallest cell, at chemical potentials midway between those of the film's equilibria with its two neighbouring solids. In rev-vdW-DF2's tests of this slab with Cl, CO and an adatom, a finer k-mesh than the energies' moved an energy of adsorption by up to 0.007 eV (0.5%), a wider cell (where the site was the same) by 0.009 eV (0.7%), and more held layers by 0.07 eV (5.0%), where the percentages are of those energies' mean size. The film is taken to be this form of the crystal, though it may grow in another, or be amorphous.", "method": "Plane-wave PAW DFT in our DFT code. rev-vdW-DF2 made the structures and vibrations, from starts that learned potentials proposed, and r²SCAN+rVV10, optB88-vdW and RPBE are single points on those structures. optB88-vdW is close kin to rev-vdW-DF2, so their agreement shows little. RPBE has no dispersion, so it binds large fragments too weakly, to the slab and to each other. A star marks what is adsorbed. Energies are electronic, with no zero-point energy unless they say so. PET-MAD ran with D3 dispersion. The slab is Ni48Si24, with its lowest 32 atoms held, in a cell of 1.05 nm² by 25 Å, with a dipole correction. Its k-mesh is 2×2 shifted for structures and 3×3 for energies, which are extrapolated from a Gaussian smearing of 0.2 eV. Each energy had a search for lower electronic states. rev-vdW-DF2's also tested for a magnet, and the other methods have spin only where it found one. In a bond or a structure the slab's atoms are marked (s) and the layer's (l), and z is from the slab's highest atom under the layer alone. Atoms count as bonded within 1.22 times the sum of their covalent radii plus 0.1 Å, and hollows of different stacking aren't told apart. Wavenumbers are with the slab held still, so by the reduced mass the stretch of a bond to one of its atoms is too low, by up to about half where that atom is much the lighter. The layer is held still too, so the stretch of a heavy atom's bond to one of its light atoms can be several times too low. The layer's copies are spectators, and whatever the equation names is added to them. Every structure has that same count, which stay whole on the slab but are arranged anew, and its energy is taken against the layer alone, as its own search arranged it, which needn't be the lowest way. What is added can squeeze the spectators into the rest of a small cell, which can cost more than on a wide face at this coverage. Only a metal atom that is added, bare or in a complex, may bond to spectators, and not if one of its ligands is their like. Any other bond to one counts as another species, and so as another step. Whether such a layer would form, or last at a process's temperature, isn't tested here.", "the_layer_alone_in_rev-vdW-DF2": {"copies_by_their_bonds": {"Cl to 2 Ni": 4, "Cl to 1 Ni and 1 Si": 2}}, "known_errors": ["Against 9 binding energies of H, O and small molecules on Ru, Rh and Ir, derived from measurements, the mean absolute error was 0.33 eV (29% of the mean size) in rev-vdW-DF2, 0.49 (43%) in r²SCAN+rVV10, 0.33 (29%) in optB88-vdW and 0.29 (25%) in RPBE. In rev-vdW-DF2, all of them were too strong. RPBE's error is mostly that of NH₃ and two alkanes, which it binds too weakly or not at all. In rev-vdW-DF2, 7 differences between them of over 0.2 eV (0.61 on average) were 25% off, and 100% had the right sign. So rev-vdW-DF2 missed our pass mark (0.2 eV and 25%, with differences under 50% off and 85% right in sign). Trends between faces are barely tested. No measured case had a halogen, a precursor or a large ligand, or was on Mo or a compound.", "That check is of clean faces. Among spectators only two values were checked, water's binding among O on Ru and CO's barrier to burning among O on Rh (with 0.44 of a layer, against the measured 0.5), and the mean absolute error was 0.18 eV (20% of the mean size) in rev-vdW-DF2, 0.33 (37%) in r²SCAN+rVV10, 0.18 (21%) in optB88-vdW and 0.27 (30%) in RPBE. These are too few for a pass.", "A lower arrangement may exist. A fragment that is no step's reactant has seldom had such a start.", "Of 161 random states and tops on covered faces, a search twice as long from another seed found one lower by over 0.1 eV for 29 (18%), by 1.12 eV at most, and only a higher one for 25. It found one for 1 of the 2 that had none.", "In 14 random cases with no spin in the narrower cells, VASP's r²SCAN+rVV10 gave the saddles' heights over their two ends within 0.008 eV of this program's on average (1.0% of their mean size), and 0.04 eV at worst."], "search": "The learned potential PET-MAD relaxed 56 starts, and then 32 changes to the lowest. The starts brought the free molecule down onto the layer or into a hole in it, or took its poses from the clean face, so a lower form may lie behind a barrier. Some were set aside, as it broke up (2 starts). Another learned potential relaxed the lowest again. DFT relaxed 4 of the proposed structures.", "reaction": "SiH3CH3(g) → SiH3CH3*", "its_energy_eV": {"covered": {"rev-vdW-DF2": -1.48, "r²SCAN+rVV10": -1.79, "optB88-vdW": -1.41, "RPBE": -0.53, "range": "1.26 eV, 97% of their mean size (0.38 eV without RPBE)", "signs": "agree"}, "clean": {"rev-vdW-DF2": -1.8, "r²SCAN+rVV10": -2.1, "optB88-vdW": -1.67, "RPBE": -1.05}}, "rise_from_the_clean_face_eV": {"rev-vdW-DF2": 0.31, "r²SCAN+rVV10": 0.31, "optB88-vdW": 0.26, "RPBE": 0.52, "range": "0.26 eV, 74% of their mean size (0.05 eV without RPBE)", "signs": "agree"}, "entrance": "PET-MAD pressed the molecule through the layer onto the slab and lifted it off in several ways, and DFT relaxed only the highest point of the lowest one or two, with the height of its centre held and springs that keep its bonds from stretching far, which can raise it. A point whose layer then moved by over 0.8 Å is passed over, so the easiest way in may be lower. It lay 3.1 Å from the slab, and at -0.25 eV against the free molecule in rev-vdW-DF2. So no clear barrier over the gas was seen, but the potential may hide one further in.", "in_rev-vdW-DF2": {"bonded": "Si to 2 Ni; H to 1 Ni (×2)", "bonded_on_the_clean_face": "Si to 2 Ni; H to 1 Ni (×2)", "bonds_to_the_slab_Å": {"Si5–Ni(s)": [2.29, 2.4], "H7–Ni(s)": [1.55], "H8–Ni(s)": [1.55]}, "own_bonds_Å": {"C1–H2": 1.1, "C1–H3": 1.1, "C1–H4": 1.1, "C1–Si5": 1.87, "Si5–H6": 1.49, "Si5–H7": 1.72, "Si5–H8": 1.74}, "bader_charge_e": 0.17, "bader_charges_e": {"C1": -0.74, "H2": 0.03, "H3": 0.06, "H4": 0.03, "Si5": 2.26, "H6": -0.63, "H7": -0.41, "H8": -0.41}, "work_function_eV": {"the_layer_alone": 5.86, "with_it": 5.33}, "wavenumbers_cm-1": "76 112 121 164 186 257 359 436 673 708 712 758 879 1029 1072 1238 1394 1404 1667 1712 2180 2945 3016 3049", "to_the_nearest_spectators_Å": ["H3–Cl(l) 2.52", "H6–Cl(l) 2.71", "H7–Cl(l) 2.71"], "structure_Å": "C1 0.00 0.00 3.05; H2 -0.65 -0.47 3.80; H3 0.72 -0.74 2.69; H4 0.55 0.82 3.54; Si5 -1.06 0.70 1.68; H6 -2.01 1.70 2.24; H7 0.09 1.78 1.00; H8 -2.12 -0.65 1.41; Ni(s) -0.18 1.33 -0.46; Ni(s) -1.88 -0.47 -0.11; Cl(l) 2.40 -2.13 1.43; Cl(l) -3.70 3.65 1.44; Cl(l) 2.02 3.61 1.54"}, "doubts": ["Some of these results are doubtful; see the notes after them."], "notes_on_the_results": {"doubts": ["On PET-MAD 7 of 40 starts of SiH3CH3* on the clean face broke up, so it may split as it lands. Its state is only the lowest that stayed whole."]}, "run_times": ["a search for a fragment's layers with the learned potential PET-MAD (86 atoms): 2,637 s on 16 vCPUs (AMD EPYC).", "anneals by molecular dynamics, and relaxations with a learned potential, and not DFT (78 atoms): 63 s on one shared H100.", "relaxations with a learned potential, and not DFT, 2 runs (78 to 86 atoms): 1 s each on one shared H100.", "rev-vdW-DF2 relaxation of a slab in our DFT code, 8 runs (78 to 86 atoms): 54 to 494 s each on 16 vCPUs (AMD EPYC).", "rev-vdW-DF2 single point on a slab in our DFT code, with a search for lower electronic states, 5 runs (78 to 86 atoms): 24 to 1,071 s each on 16 vCPUs (AMD EPYC, Intel Xeon).", "a search for a fragment's poses with the learned potential PET-MAD (80 atoms): 400 s on 16 vCPUs (AMD EPYC).", "a search for a fragment's poses among spectators with the learned potential PET-MAD (86 atoms): 749 s on 16 vCPUs (Intel Xeon).", "r²SCAN+rVV10 single point on a slab in our DFT code, with a search for lower electronic states, 3 runs (78 to 86 atoms): 133 to 414 s each on 16 vCPUs (AMD EPYC, Intel Xeon).", "optB88-vdW single point on a slab in our DFT code, with a search for lower electronic states, 3 runs (78 to 86 atoms): 68 to 95 s each on 16 vCPUs (AMD EPYC, Intel Xeon).", "RPBE single point on a slab in our DFT code, with a search for lower electronic states, 3 runs (78 to 86 atoms): 35 to 63 s each on 16 vCPUs (AMD EPYC, Intel Xeon).", "rev-vdW-DF2 force constants of an adsorbate by finite differences in our DFT code, 2 runs (86 atoms): 330 to 334 s each on 16 vCPUs (AMD EPYC).", "rev-vdW-DF2 relaxation with a molecule's height held in our DFT code, with the learned potential PET-MAD choosing the steps, 2 runs (86 atoms): 69 to 86 s each on 16 vCPUs (AMD EPYC)."]}